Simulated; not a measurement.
{"formula": "Ag5ScF8", "space_group": "C2", "property": "large polarons", "method": {"name": "r²SCAN, by Fröhlich's model and Feynman's solution of it, from the band masses, the Born charges and the vibrations at Γ", "program": "dft", "known_error": "In our tests on six simple semiconductors and halides, the electrons' coupling lay within 20% of the value that follows from measurements in five (listed by Devreese, arXiv:cond-mat/0004497) and was half of it in CuCl (whose measured phonon we took from memory), and holes, edges of d or f bands and compounds of Pb, Bi or Po weren't tested."}, "notes": ["Masses are in electron masses, at the polar phonons' energy from each band edge, and α is the Fröhlich coupling. The model leaves out short-range forces, which can trap a carrier whatever its α.", "Here k is in the reciprocal vectors of the cell that is given.", "The remaining notes are on the crystal's structure and ground state.", "r²SCAN puts Cu's and Ag's filled d levels too high, so such a compound's gap is typically 1 to 2 eV too narrow, and can close."], "caution": "Some of these results are doubtful; see the notes after them.", "structure": {"cell": {"a": 9.285, "b": 7.385, "c": 7.308, "beta": 125.32}, "sites": [["Ag", "2a", 0, 0, 0], ["Ag", "4c", 0.1649, 0.2396, 0.5366], ["Ag", "4c", 0.1527, 0.4824, 0.9844], ["Sc", "2b", 0, 0.7411, 0.5], ["F", "4c", 0.0013, 0.7457, 0.2223], ["F", "4c", 0.0999, 0.1983, 0.8356], ["F", "4c", 0.1863, 0.5468, 0.6514], ["F", "4c", 0.1976, 0.9225, 0.6272]], "relaxed_in": "r²SCAN", "starting_structure": "a calculated one from the Alexandria database"}, "values": {"electron_frohlich_coupling": null, "electron_polaron_binding_meV": null, "electron_polaron_mass_m_e": null, "hole_frohlich_coupling": null, "hole_polaron_binding_meV": null, "hole_polaron_mass_m_e": null, "mean_longitudinal_polar_phonon_meV": null}, "ground_state": {"method": "r²SCAN", "program": "dft", "energy_above_hull_meV_per_atom": 29, "magnetic_order": "none"}, "notes_on_the_results": {"notes": ["A polar vibration is so soft that the coupling depends on small errors in the forces. The lowest polar one lies at 13 cm⁻¹, and its kinetic energy is 71% Ag and 26% F. Adding (2.5 meV)² to the square of each vibration's energy changes the coupling by more than our limit of 8%.", "ε∞ is 3.18 and ε₀ is too large to be sure of, and 1/ε∞ − 1/ε₀, as a mean over directions, is 0.219. The longitudinal polar modes that screen most lie between 14 and 62 meV. One mean stands for them only roughly. Of all this, only ε∞ counts as a value.", "Electrons, at Γ: the conductivity mass is 0.53, and α uses ⟨√m⟩² = 0.53. Summed over the polar modes, α is 3.79, and with a mean phonon of 30 meV the length √(ħ/2mω) is 15.5 Å. The polaron is bound by 119 meV, and its mass is 1.2. None of these numbers for the electrons counts as a value, since they rest on that soft vibration.", "Holes, at the zone-boundary point k = (1, 0, 0): the conductivity mass is 7.4, and α uses ⟨√m⟩² = 8.4. Summed over the polar modes, α is 15.06, and with a mean phonon of 30 meV the length √(ħ/2mω) is 3.9 Å. The polaron is bound by 805 meV, and its mass is 12000. With the band's anisotropy, the coupling is taken to add to the polaron's mass as α = 17.67 would in a round band. By direction and band, the masses run from about 4.6 to 23 or more, so one mass stands for them only roughly. The polaron's binding and mass are unsure, since so strongly coupled a carrier may well trap itself and hop, which a large polaron's model doesn't describe. None of these numbers for the holes counts as a value, since they rest on that soft vibration, and since in r²SCAN another valley at Γ, or a flat stretch of the band, lies within 0.05 eV of their edge, and the model leaves that out.", "The lowest vibration at Γ, at 13 cm⁻¹, is too near zero to tell whether the crystal would distort.", "With so narrow a calculated gap, ε∞ and a light band's mass can be far off, and the polarons' values with them.", "The remaining notes are on the crystal's structure and ground state.", "Another structure of this formula, one built by analogy with a form of TlAg₅F₈, in space group I-4, lies 13 meV per atom below the crystal."]}, "run_times": {"this_property": ["r²SCAN DFPT Γ-point phonons, permittivity and Born charges with their ground state (14 atoms, 120 k-points, further k-points of its own for the field's response): 1.7 min on 16 vCPUs (AMD EPYC).", "r²SCAN single point with band energies, 2 runs (14 atoms, 45 k-points, bands at 105 k-points): 13 to 15 s each on 16 vCPUs (AMD EPYC).", "r²SCAN single point with band energies, 3 runs (14 atoms, 45 k-points): from 17 s (bands at 16 k-points) to 21 s (bands at 25 k-points) on 4 vCPUs (AMD EPYC), summing to 58 s.", "Together these used 39 vCPU-minutes."]}}